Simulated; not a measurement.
{"formula": "Ti5WRh4", "space_group": "P4/mmm", "property": "relaxed structure and formation energy", "method": {"name": "r²SCAN", "program": "dft", "known_error": "On alloys and other crystals with few anions or none in our tests, it missed measured formation enthalpies by 0.05 eV per atom and volumes by 1.5% on average. Its competing phases and elements may have used any of our builds. Put on one zero, their energies agreed within 0.13 meV per atom in nine of ten, but about one magnetic run in fifty ended in another state."}, "notes": ["A learned potential took the relaxation's first steps, and DFT finished it. No distortion of lower symmetry was looked for, except any that an order of spins or orbitals brings, so the crystal may be unstable against one.", "The values with spin–orbit coupling rest on a further run, with no atom moved. All the others leave it out.", "The hull is built from a list of measured and predicted phases of these elements, in the same method. Most of those were relaxed by a learned potential and then loosely by DFT, which in a few left the potential's cell as it was.", "In our tests the cohesive energies of 22 transition metals missed by 0.4 eV per atom on average, and a compound carries its elements' errors in proportion.", "The states at the Fermi level are averaged over about 0.1 eV.", "A label such as Ti1 counts that element's sites, in the structure's order.", "The formation energy is relative to ω-Ti (lower in r²SCAN than its usual form), bcc W and fcc Rh.", "Our list of phases has no other structure of this formula, so none was compared."], "structure": {"cell": {"a": 3.131, "c": 15.263}, "sites": [["Ti", "1a", 0, 0, 0], ["Ti", "2g", 0, 0, 0.1978], ["Ti", "2g", 0, 0, 0.4], ["W", "1d", 0.5, 0.5, 0.5], ["Rh", "2h", 0.5, 0.5, 0.0982], ["Rh", "2h", 0.5, 0.5, 0.2925]], "relaxed_in": "r²SCAN", "before_relaxation": {"source": "a calculated one from the Alexandria database", "space_group": "P4/mmm", "cell": {"a": 3.151, "c": 15.315}, "sites": [["Ti", "1a", 0, 0, 0], ["Ti", "2g", 0, 0, 0.1983], ["Ti", "2g", 0, 0, 0.4], ["W", "1d", 0.5, 0.5, 0.5], ["Rh", "2h", 0.5, 0.5, 0.0987], ["Rh", "2h", 0.5, 0.5, 0.2932]]}}, "values": {"formation_energy_eV_per_atom": -0.668, "energy_above_hull_meV_per_atom": 31, "cohesive_energy_eV_per_atom": 5.98, "band_gap_eV": 0.0, "states_at_fermi_level_per_eV_per_atom": 0.81, "unenhanced_sommerfeld_coefficient_mJ_per_K2_per_mol_of_atoms": 1.91, "density_g_per_cm3": 9.27, "volume_Å3_per_atom": 14.96, "magnetic_order": "none", "formation_energy_with_spin_orbit_eV_per_atom": -0.663, "band_gap_with_spin_orbit_eV": 0.0, "states_at_fermi_level_with_spin_orbit_per_eV_per_atom": 0.82, "dimensions_of_bonding": 3, "is_polar": false, "nearest_neighbours_Å": {"Ti–Rh": 2.64, "Ti–W": 2.69}, "neighbours": {"Ti1": "8 Rh at 2.67 Å and 6 Ti (2 at 3.02 and 4 at 3.13 Å)", "Ti2": "8 Rh (4 at 2.64 and 4 at 2.69 Å) and 6 Ti (1 at 3.02, 1 at 3.09 and 4 at 3.13 Å)", "Ti3": "4 W at 2.69 Å, 4 Rh at 2.75 Å and 6 Ti (1 at 3.05, 1 at 3.09 and 4 at 3.13 Å)", "W": "8 Ti at 2.69 Å, 4 W at 3.13 Å and 2 Rh at 3.17 Å", "Rh1": "8 Ti (4 at 2.67 and 4 at 2.69 Å) and 6 Rh (1 at 2.97, 1 at 3.00 and 4 at 3.13 Å)", "Rh2": "8 Ti (4 at 2.64 and 4 at 2.75 Å), 5 Rh (1 at 2.97 and 4 at 3.13 Å) and 1 W at 3.17 Å"}, "lowest_mixture_of_other_formulas": [{"formula": "TiRh", "space_group": "Cmcm", "share_of_atoms": 0.6, "formation_energy_eV_per_atom": -0.814, "structure_is_by_analogy": true}, {"formula": "Ti2W2Rh", "space_group": "I4/mmm", "share_of_atoms": 0.25, "formation_energy_eV_per_atom": -0.444, "structure_is_by_analogy": true}, {"formula": "Ti2Rh", "space_group": "I4/mmm", "share_of_atoms": 0.15, "formation_energy_eV_per_atom": -0.667, "structure_is_from": "the Materials Project"}], "energy_above_that_mixture_meV_per_atom": 31}, "notes_on_the_results": {"notes": ["No lower state came from starting with parallel or opposed spins."]}, "run_times": {"relaxation_and_ground_state": ["The learned potential PET-MAD, first guess at the structure, which DFT may not use (10 atoms): 11 s on 4 vCPUs (AMD EPYC).", "r²SCAN single point, 6 runs (10 atoms): from 9 s (256 k-points, light settings) to 18 s (256 k-points, spin-polarised, light settings) on 4 vCPUs (AMD EPYC), summing to 92 s.", "r²SCAN single point, 4 runs (20 atoms, 128 k-points, spin-polarised, light settings): 12 to 15 s each on 16 vCPUs, summing to 55 s.", "r²SCAN relaxation, 2 runs (10 atoms): 11 s (288 k-points, 5 steps) and 12 s (576 k-points, 4 steps) on 16 vCPUs (AMD EPYC).", "r²SCAN single point with band energies (10 atoms, 324 k-points, bands at 162 k-points): 11 s on 16 vCPUs (AMD EPYC).", "r²SCAN single point with density of states (10 atoms, 162 k-points, 1,296-point k-mesh for the density of states): 19 s on 4 vCPUs (AMD EPYC).", "r²SCAN+SOC single point with density of states (10 atoms, 162 k-points, 1,296-point k-mesh for the density of states): 28 s on 16 vCPUs (AMD EPYC).", "Together these used 39 vCPU-minutes."]}}